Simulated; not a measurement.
{"formula": "Ru2Si3", "space_group": "Pbcn", "property": "surface energy and band edges", "of": {"face": "(0 1 0)", "termination": "Ru, with 2 Si at 0.21 Å and Ru at 0.32 Å beneath it as cut"}, "method": {"name": "r²SCAN on a slab, with HSE06 for the band edges that are marked so", "program": "dft", "known_error": "In our tests on ten faces, ionisation energies were on average 0.4 eV off in HSE06 and 0.8 in r²SCAN, and up to 1.1 and 1.7 too low (MgO), and seven faces' affinities 0.3 and 0.4 eV off on average, and up to 0.9 and 1.2; the surface energy is untested."}, "notes": ["The band edges given are the crystal's own.", "The surface stress is rough: in our test on one face of a metal, it went from 0.8 to 1.9 N/m with the mesh and the thickness.", "The cut breaks 27.7 Ru–Si (2.32 to 3.06 Å) and 6.5 Ru–Ru (2.86 to 3.08 Å) bonds per nm², for the two new faces together.", "The slab is bare and stoichiometric. A learned potential (PET-OMat) chose its cut and starting positions, from which r²SCAN relaxed it, with its middle held. A reconstruction may have been missed.", "The remaining notes are on the crystal's structure and ground state.", "In an intermetallic compound, boride, carbide or silicide of a transition metal, the gap in r²SCAN can be too wide as well as too narrow."], "caution": "Some of these results are doubtful; see the notes after them.", "values": {"surface_energy_J_per_m2": 2.62, "ionisation_energy_eV": 4.82, "electron_affinity_eV": 4.16, "ionisation_energy_hse06_eV": 4.92, "electron_affinity_hse06_eV": 3.83, "work_function_eV": 4.48, "gap_at_face_eV": 0.0, "tensile_surface_stress_averaged_over_directions_N_per_m": -0.9, "outer_atoms_move_out_from_slab_middle_A": {"Ru": -0.08}}, "structure": {"cell": {"a": 11.084, "b": 8.946, "c": 5.536}, "sites": [["Ru", "4c", 0, 0.0399, 0.25], ["Ru", "4c", 0, 0.5761, 0.25], ["Ru", "8d", 0.2456, 0.1877, 0.2372], ["Si", "8d", 0.0739, 0.2062, 0.9428], ["Si", "8d", 0.1328, 0.3972, 0.3964], ["Si", "8d", 0.1792, 0.0631, 0.5869]], "relaxed_in": "r²SCAN", "starting_structure": "a calculated one from the Materials Project", "slab": {"atoms": 120, "thickness_A": 26.8, "surface_cell": {"a": 5.54, "b": 11.08, "gamma": 90.0}}}, "ground_state": {"method": "r²SCAN", "program": "dft", "energy_above_hull_meV_per_atom": 0, "magnetic_order": "none"}, "notes_on_the_results": {"notes": ["Relaxing forms new Si–Si bonds of 2.58 Å.", "The face has states of its own at the Fermi level. Moments or a larger reconstruction could open a gap and lower the energy.", "The band edges in HSE06 rest on its gap for the crystal, of 1.09 eV. In our tests on eight semiconductors of Ru or Ir, HSE06's gaps were 0.3 eV wider than measured on average, and r²SCAN's were the nearer in six.", "HSE06 was run on a mesh that is coarse for a slab with no gap, so its band edges are less sure.", "The remaining notes are on the crystal's structure and ground state.", "Learned potentials relaxed some other structures of this formula and put them higher, and DFT didn't calculate them, so one may still be lower."]}, "run_times": {"this_property": ["The learned potential PET-OMat, first guess at the structure, which DFT may not use (40 atoms): 17 s on 4 vCPUs (AMD EPYC).", "The learned potential PET-OMat, screening and relaxations of candidate slabs, 3 runs (at most 128 atoms): from 74 s (1 face) to 8.9 min (12 faces) on 16 vCPUs, summing to 12 min.", "r²SCAN single point, 25 runs: from 17 s (40 atoms, 12 k-points, cell with vacuum) to 12 min (160 atoms, 35 k-points, cell with vacuum) on 16 vCPUs, summing to 72 min.", "r²SCAN relaxation in a fixed cell, 12 runs (cell with vacuum): from 38 s (40 atoms, 12 k-points, 8 steps) to 18 min (160 atoms, 20 k-points, 9 steps) on 16 vCPUs (AMD EPYC), summing to 44 min.", "HSE06 single point with band energies (40 atoms, 45 k-points, bands at 1 k-point): 69 s on 32 vCPUs (AMD EPYC).", "r²SCAN single point with band energies, 2 runs: 23 s (40 atoms, 45 k-points, bands at 1 k-point) and 4.0 min (120 atoms, 50 k-points, bands at 22 k-points, cell with vacuum) on 16 vCPUs.", "r²SCAN single point with band energies (40 atoms, 32 k-points, bands at 1 k-point): 36 s on 4 vCPUs (AMD EPYC).", "HSE06 single point, 3 runs (80 atoms, cell with vacuum): from 34 min to 53 min (both of those: 8 k-points) on 32 vCPUs (AMD EPYC), summing to 2.2 h.", "HSE06 single point (40 atoms, 12 k-points, cell with vacuum): 14 min on 16 vCPUs (AMD EPYC).", "Together these used 109 vCPU-hours.", "These runs were for 4 cuts of its faces together."]}}